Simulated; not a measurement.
{"material": "amorphous Nb₀.₈Sr₀.₂O₁.₆N₀.₄ on GaN", "family": "amorphous insulators on GaN and silicon carbide", "design": {"channel": "GaN", "host": "Nb", "guest": "Sr", "share": 0.2, "nitrogen": 0.2}, "what": "one periodic stack of amorphous Nb₀.₈Sr₀.₂O₁.₆N₀.₄ and GaN(0001), with two interfaces", "formula": "Ga120Nb28Sr7H18N136O62", "method": "Quenched from the melt with the learned potential PET-MAD, and partly relaxed in r²SCAN with the channel's inner planes held. The barriers use this stack's line-up, HSE06 edges for the channel, and dielectric-dependent PBE0 edges for the vibrating glass. The channel is two mirrored halves, whose backs are capped with hydrogen and face each other across a gap.", "check_against_measurements": {"summary": "Barriers for holes were compared with 18 photoemission values from three groups, mostly of simple oxides on GaN. A change of insulator within one group's values was 0.63 eV off, against 1.03 eV for predicting no change, but among the metal oxides alone it was hardly better than predicting no change. Barriers for electrons failed the same check (1.6 eV off, no better than no change), and oxynitrides, the interface's own dipole and the other properties are unchecked.", "properties": {"barrier for holes": {"bar": "missed, with an error in a change of 0.63 eV, where 0.5 was allowed and predicting no change gives 1.03", "least_change_taken_as_resolved": "0.65 eV"}}, "failed": {"barrier for electrons": "an error in a change of 1.63 eV, against a bar of 0.50 and 1.60 for predicting no change"}}, "known_limit": "Against 12 measured cases on GaN and SiC, ten of this method's conduction edges were within about 0.8 eV, as often high as low. MgO's was about 3 eV too low, and that of an oxide of Al and Ti 1.5 eV too high. So a change in the barrier for electrons between insulators was no better than predicting none.", "caveats": ["By our own rule, a cell is partly crystallised if its cations' strongest Bragg peak is over half a perfect crystal's. Glassy ones have 0.15 to 0.4 of it, and some lie between.", "The hybrid's gaps of these glasses can miss those of real films by about 2 eV either way. Silica's is 9.9 eV against a measured 8.9 (Afanas'ev and Stesmans, 2000), and MgO's barriers on GaN are 2.3 eV for holes and 0.1 for electrons, against a measured 1.2 and 2.8 (Supardan and colleagues, 2019)."], "quench_ps": 13.8, "partly_crystallised": false, "strongest_bragg_peak_of_the_cations": 0.29, "barriers_ev": {"electrons": 1.3, "holes": -0.388}, "r2scan_gap_at_one_k_point_ev": 0.685, "largest_force_left_ev_angstrom": 0.206, "structure_from_learned_potential": {"lattice_angstrom": [[9.567, 5.524, 0.0], [-9.567, 5.524, 0.0], [0.0, 0.0, 51.086]], "sites_fractional": [["Ga", 0.9986, 0.4971, 0.5502], ["Ga", 0.1668, 0.8319, 0.5494], ["Ga", 0.9963, 0.9946, 0.5478], ["Ga", 0.1645, 0.3288, 0.5492], ["Ga", 0.3327, 0.6596, 0.551], ["Ga", 0.334, 0.1652, 0.5483], ["Ga", 0.494, 0.4927, 0.5495], ["Ga", 0.6666, 0.8301, 0.5491], ["Ga", 0.4995, 0.0001, 0.5492], ["Ga", 0.6673, 0.3358, 0.5496], ["Ga", 0.8338, 0.6645, 0.5493], ["Ga", 0.8317, 0.1637, 0.5503], ["N", 0.1678, 0.664, 0.5382], ["N", 0.3332, 0.9984, 0.5363], ["N", 0.1656, 0.1629, 0.5367], ["N", 0.3299, 0.4953, 0.5364], ["N", 0.4978, 0.8301, 0.5382], ["N", 0.4993, 0.3306, 0.5362], ["N", 0.6628, 0.661, 0.5375], ["N", 0.8312, 0.998, 0.5364], ["N", 0.6669, 0.1671, 0.5372], ["N", 0.8345, 0.4979, 0.5359], ["N", 0.001, 0.8314, 0.5363], ["N", 0.9984, 0.3297, 0.5371], ["Ga", 0.1668, 0.6659, 0.4992], ["Ga", 0.3334, 0.9999, 0.4983], ["Ga", 0.1668, 0.1666, 0.4983], ["Ga", 0.3329, 0.4994, 0.4985], ["Ga", 0.4994, 0.8327, 0.499], ["Ga", 0.5003, 0.3332, 0.4983], ["Ga", 0.6662, 0.6655, 0.4988], ["Ga", 0.833, 0.0003, 0.4983], ["Ga", 0.6671, 0.1673, 0.4988], ["Ga", 0.8336, 0.4994, 0.4984], ["Ga", 0.0003, 0.8328, 0.4983], ["Ga", 0.9996, 0.3329, 0.4988], ["N", 0.0, 0.5, 0.4859], ["N", 0.1667, 0.8333, 0.4859], ["N", 0.0, 0.0, 0.4859], ["N", 0.1667, 0.3333, 0.4859], ["N", 0.3333, 0.6667, 0.4859], ["N", 0.3333, 0.1667, 0.4859], ["N", 0.5, 0.5, 0.4859], ["N", 0.6667, 0.8333, 0.4859], ["N", 0.5, 0.0, 0.4859], ["N", 0.6667, 0.3333, 0.4859], ["N", 0.8333, 0.6667, 0.4859], ["N", 0.8333, 0.1667, 0.4859], ["Ga", 0.0, 0.5, 0.4475], ["Ga", 0.1667, 0.8333, 0.4475], ["Ga", 0.0, 0.0, 0.4475], ["Ga", 0.1667, 0.3333, 0.4475], ["Ga", 0.3333, 0.6667, 0.4475], ["Ga", 0.3333, 0.1667, 0.4475], ["Ga", 0.5, 0.5, 0.4475], ["Ga", 0.6667, 0.8333, 0.4475], ["Ga", 0.5, 0.0, 0.4475], ["Ga", 0.6667, 0.3333, 0.4475], ["Ga", 0.8333, 0.6667, 0.4475], ["Ga", 0.8333, 0.1667, 0.4475], ["N", 0.1667, 0.6667, 0.435], ["N", 0.3333, 1.0, 0.435], ["N", 0.1667, 0.1667, 0.435], ["N", 0.3333, 0.5, 0.435], ["N", 0.5, 0.8333, 0.435], ["N", 0.5, 0.3333, 0.435], ["N", 0.6667, 0.6667, 0.435], ["N", 0.8333, 1.0, 0.435], ["N", 0.6667, 0.1667, 0.435], ["N", 0.8333, 0.5, 0.435], ["N", 0.0, 0.8333, 0.435], ["N", 1.0, 0.3333, 0.435], ["Ga", 0.1667, 0.6667, 0.3967], ["Ga", 0.3333, 1.0, 0.3967], ["Ga", 0.1667, 0.1667, 0.3967], ["Ga", 0.3333, 0.5, 0.3967], ["Ga", 0.5, 0.8333, 0.3967], ["Ga", 0.5, 0.3333, 0.3967], ["Ga", 0.6667, 0.6667, 0.3967], ["Ga", 0.8333, 1.0, 0.3967], ["Ga", 0.6667, 0.1667, 0.3967], ["Ga", 0.8333, 0.5, 0.3967], ["Ga", 0.0, 0.8333, 0.3967], ["Ga", 1.0, 0.3333, 0.3967], ["N", 0.0, 0.5, 0.3842], ["N", 0.1667, 0.8333, 0.3842], ["N", 0.0, 0.0, 0.3842], ["N", 0.1667, 0.3333, 0.3842], ["N", 0.3333, 0.6667, 0.3842], ["N", 0.3333, 0.1667, 0.3842], ["N", 0.5, 0.5, 0.3842], ["N", 0.6667, 0.8333, 0.3842], ["N", 0.5, 0.0, 0.3842], ["N", 0.6667, 0.3333, 0.3842], ["N", 0.8333, 0.6667, 0.3842], ["N", 0.8333, 0.1667, 0.3842], ["Ga", 0.0, 0.5, 0.3459], ["Ga", 0.1667, 0.8333, 0.3459], ["Ga", 0.0, 0.0, 0.3459], ["Ga", 0.1667, 0.3333, 0.3459], ["Ga", 0.3333, 0.6667, 0.3459], ["Ga", 0.3333, 0.1667, 0.3459], ["Ga", 0.5, 0.5, 0.3459], ["Ga", 0.6667, 0.8333, 0.3459], ["Ga", 0.5, 0.0, 0.3459], ["Ga", 0.6667, 0.3333, 0.3459], ["Ga", 0.8333, 0.6667, 0.3459], ["Ga", 0.8333, 0.1667, 0.3459], ["N", 0.1667, 0.6667, 0.3333], ["N", 0.3333, 1.0, 0.3333], ["N", 0.1667, 0.1667, 0.3333], ["N", 0.3333, 0.5, 0.3333], ["N", 0.5, 0.8333, 0.3333], ["N", 0.5, 0.3333, 0.3333], ["N", 0.6667, 0.6667, 0.3333], ["N", 0.8333, 1.0, 0.3333], ["N", 0.6667, 0.1667, 0.3333], ["N", 0.8333, 0.5, 0.3333], ["N", 0.0, 0.8333, 0.3333], ["N", 1.0, 0.3333, 0.3333], ["H", 0.3333, 1.0, 0.3134], ["H", 0.1667, 0.1667, 0.3134], ["H", 0.3333, 0.5, 0.3134], ["H", 0.5, 0.8333, 0.3134], ["H", 0.6667, 0.6667, 0.3134], ["H", 0.6667, 0.1667, 0.3134], ["H", 0.8333, 0.5, 0.3134], ["H", 0.0, 0.8333, 0.3134], ["H", 1.0, 0.3333, 0.3134], ["Ga", 0.9971, 0.5004, 0.003], ["Ga", 0.1702, 0.8333, 0.9976], ["Ga", 0.0028, 0.0007, 0.9999], ["Ga", 0.164, 0.3385, 0.0006], ["Ga", 0.3288, 0.6629, 0.0026], ["Ga", 0.3341, 0.1704, 0.001], ["Ga", 0.4929, 0.4979, 0.9985], ["Ga", 0.6658, 0.8335, 0.0063], ["Ga", 0.5029, 0.0009, 0.0005], ["Ga", 0.6648, 0.3365, 1.0], ["Ga", 0.8391, 0.6695, 0.9998], ["Ga", 0.8351, 0.171, 0.9972], ["N", 0.1651, 0.6695, 0.0132], ["N", 0.3352, 0.0016, 0.0119], ["N", 0.1656, 0.1707, 0.0121], ["N", 0.3332, 0.4998, 0.0137], ["N", 0.4987, 0.8321, 0.0138], ["N", 0.4981, 0.3363, 0.0128], ["N", 0.6655, 0.6644, 0.0108], ["N", 0.8345, 0.0015, 0.0113], ["N", 0.6679, 0.169, 0.0114], ["N", 0.8298, 0.5011, 0.0138], ["N", 0.0051, 0.8356, 0.0122], ["N", 0.9968, 0.3326, 0.0137], ["Ga", 0.1661, 0.6677, 0.0512], ["Ga", 0.333, 0.9997, 0.0505], ["Ga", 0.1669, 0.1677, 0.0507], ["Ga", 0.3334, 0.4993, 0.0513], ["Ga", 0.4987, 0.8334, 0.0521], ["Ga", 0.4999, 0.3337, 0.0508], ["Ga", 0.6664, 0.6641, 0.0509], ["Ga", 0.8357, 0.0028, 0.051], ["Ga", 0.6677, 0.1676, 0.0502], ["Ga", 0.8325, 0.4998, 0.0513], ["Ga", 0.0014, 0.8335, 0.0505], ["Ga", 0.9997, 0.3329, 0.0512], ["N", 0.0, 0.5, 0.0634], ["N", 0.1667, 0.8333, 0.0634], ["N", 0.0, 0.0, 0.0634], ["N", 0.1667, 0.3333, 0.0634], ["N", 0.3333, 0.6667, 0.0634], ["N", 0.3333, 0.1667, 0.0634], ["N", 0.5, 0.5, 0.0634], ["N", 0.6667, 0.8333, 0.0634], ["N", 0.5, 0.0, 0.0634], ["N", 0.6667, 0.3333, 0.0634], ["N", 0.8333, 0.6667, 0.0634], ["N", 0.8333, 0.1667, 0.0634], ["Ga", 0.0, 0.5, 0.1017], ["Ga", 0.1667, 0.8333, 0.1017], ["Ga", 0.0, 0.0, 0.1017], ["Ga", 0.1667, 0.3333, 0.1017], ["Ga", 0.3333, 0.6667, 0.1017], ["Ga", 0.3333, 0.1667, 0.1017], ["Ga", 0.5, 0.5, 0.1017], ["Ga", 0.6667, 0.8333, 0.1017], ["Ga", 0.5, 0.0, 0.1017], ["Ga", 0.6667, 0.3333, 0.1017], ["Ga", 0.8333, 0.6667, 0.1017], ["Ga", 0.8333, 0.1667, 0.1017], ["N", 0.1667, 0.6667, 0.1142], ["N", 0.3333, 1.0, 0.1142], ["N", 0.1667, 0.1667, 0.1142], ["N", 0.3333, 0.5, 0.1142], ["N", 0.5, 0.8333, 0.1142], ["N", 0.5, 0.3333, 0.1142], ["N", 0.6667, 0.6667, 0.1142], ["N", 0.8333, 1.0, 0.1142], ["N", 0.6667, 0.1667, 0.1142], ["N", 0.8333, 0.5, 0.1142], ["N", 0.0, 0.8333, 0.1142], ["N", 1.0, 0.3333, 0.1142], ["Ga", 0.1667, 0.6667, 0.1525], ["Ga", 0.3333, 1.0, 0.1525], ["Ga", 0.1667, 0.1667, 0.1525], ["Ga", 0.3333, 0.5, 0.1525], ["Ga", 0.5, 0.8333, 0.1525], ["Ga", 0.5, 0.3333, 0.1525], ["Ga", 0.6667, 0.6667, 0.1525], ["Ga", 0.8333, 1.0, 0.1525], ["Ga", 0.6667, 0.1667, 0.1525], ["Ga", 0.8333, 0.5, 0.1525], ["Ga", 0.0, 0.8333, 0.1525], ["Ga", 1.0, 0.3333, 0.1525], ["N", 0.0, 0.5, 0.165], ["N", 0.1667, 0.8333, 0.165], ["N", 0.0, 0.0, 0.165], ["N", 0.1667, 0.3333, 0.165], ["N", 0.3333, 0.6667, 0.165], ["N", 0.3333, 0.1667, 0.165], ["N", 0.5, 0.5, 0.165], ["N", 0.6667, 0.8333, 0.165], ["N", 0.5, 0.0, 0.165], ["N", 0.6667, 0.3333, 0.165], ["N", 0.8333, 0.6667, 0.165], ["N", 0.8333, 0.1667, 0.165], ["Ga", 0.0, 0.5, 0.2034], ["Ga", 0.1667, 0.8333, 0.2034], ["Ga", 0.0, 0.0, 0.2034], ["Ga", 0.1667, 0.3333, 0.2034], ["Ga", 0.3333, 0.6667, 0.2034], ["Ga", 0.3333, 0.1667, 0.2034], ["Ga", 0.5, 0.5, 0.2034], ["Ga", 0.6667, 0.8333, 0.2034], ["Ga", 0.5, 0.0, 0.2034], ["Ga", 0.6667, 0.3333, 0.2034], ["Ga", 0.8333, 0.6667, 0.2034], ["Ga", 0.8333, 0.1667, 0.2034], ["N", 0.1667, 0.6667, 0.2159], ["N", 0.3333, 1.0, 0.2159], ["N", 0.1667, 0.1667, 0.2159], ["N", 0.3333, 0.5, 0.2159], ["N", 0.5, 0.8333, 0.2159], ["N", 0.5, 0.3333, 0.2159], ["N", 0.6667, 0.6667, 0.2159], ["N", 0.8333, 1.0, 0.2159], ["N", 0.6667, 0.1667, 0.2159], ["N", 0.8333, 0.5, 0.2159], ["N", 0.0, 0.8333, 0.2159], ["N", 1.0, 0.3333, 0.2159], ["H", 0.3333, 1.0, 0.2359], ["H", 0.1667, 0.1667, 0.2359], ["H", 0.3333, 0.5, 0.2359], ["H", 0.5, 0.8333, 0.2359], ["H", 0.6667, 0.6667, 0.2359], ["H", 0.6667, 0.1667, 0.2359], ["H", 0.8333, 0.5, 0.2359], ["H", 0.0, 0.8333, 0.2359], ["H", 1.0, 0.3333, 0.2359], ["N", 0.8584, 0.6544, 0.5849], ["O", 0.4858, 0.0397, 0.7221], ["O", 0.1651, 0.4441, 0.6278], ["O", 0.4119, 0.6176, 0.7165], ["O", 0.0376, 0.9979, 0.9643], ["O", 0.1332, 0.0146, 0.6824], ["Nb", 0.7821, 0.7286, 0.8299], ["O", 0.9667, 0.4582, 0.676], ["O", 0.5013, 0.0247, 0.5856], ["O", 0.8583, 0.522, 0.84], ["O", 0.3334, 0.1755, 0.9639], ["O", 0.9586, 0.7513, 0.6953], ["Nb", 0.3693, 0.8355, 0.9439], ["O", 0.7979, 0.8104, 0.6343], ["O", 0.9889, 0.1311, 0.626], ["Nb", 0.2482, 0.1934, 0.6657], ["Sr", 0.1081, 0.7977, 0.6584], ["O", 0.2779, 0.7267, 0.6766], ["Nb", 0.3075, 0.5128, 0.9387], ["Nb", 0.9898, 0.3327, 0.6095], ["O", 0.9927, 0.9964, 0.5847], ["O", 0.0115, 0.1284, 0.7857], ["O", 0.3227, 0.6609, 0.9668], ["Nb", 0.1882, 0.0134, 0.9462], ["O", 0.8789, 0.4214, 0.9212], ["Nb", 0.3262, 0.9979, 0.6084], ["O", 0.1497, 0.3052, 0.5859], ["Sr", 0.8062, 0.8606, 0.7648], ["Nb", 0.5171, 0.347, 0.6099], ["N", 0.1735, 0.0476, 0.9104], ["N", 0.2137, 0.8571, 0.9594], ["O", 0.6018, 0.1617, 0.8729], ["N", 0.6644, 0.5009, 0.9205], ["Nb", 0.5872, 0.737, 0.7088], ["O", 0.8966, 0.6259, 0.6381], ["Nb", 0.244, 0.2191, 0.8918], ["O", 0.6491, 0.6054, 0.8518], ["O", 0.397, 0.942, 0.9142], ["Nb", 0.0646, 0.9344, 0.7186], ["N", 0.8198, 0.1535, 0.5883], ["O", 0.499, 0.1672, 0.6242], ["N", 0.6591, 0.9805, 0.6294], ["Nb", 0.1383, 0.1338, 0.6066], ["O", 0.6343, 0.6722, 0.6766], ["Nb", 0.9791, 0.3582, 0.9447], ["O", 0.3802, 0.2201, 0.8699], ["Sr", 0.0995, 0.742, 0.8537], ["O", 0.7418, 0.5062, 0.6832], ["Sr", 0.1691, 0.4951, 0.7013], ["O", 0.5115, 0.957, 0.9654], ["Nb", 0.6378, 0.0451, 0.7117], ["O", 0.3472, 0.622, 0.5864], ["N", 0.8684, 0.1953, 0.9613], ["O", 0.2069, 0.8621, 0.585], ["Sr", 0.444, 0.2409, 0.7276], ["O", 0.8654, 0.6759, 0.9641], ["O", 0.3028, 0.3001, 0.6279], ["Nb", 0.842, 0.6136, 0.7205], ["O", 0.1091, 0.2091, 0.8711], ["O", 0.4647, 0.2112, 0.9167], ["Nb", 0.5075, 0.3613, 0.9381], ["O", 0.3874, 0.688, 0.9224], ["O", 0.6922, 0.6632, 0.7277], ["O", 0.6922, 0.8393, 0.585], ["N", 0.6597, 0.3622, 0.5867], ["O", 0.9524, 0.8435, 0.8465], ["Nb", 0.7051, 0.6123, 0.6496], ["Nb", 0.806, 0.5119, 0.944], ["O", 0.1425, 0.4323, 0.9194], ["O", 0.7568, 0.8679, 0.8162], ["O", 0.3509, 0.8932, 0.6355], ["O", 0.1607, 0.3859, 0.9657], ["O", 0.2675, 0.2779, 0.7507], ["O", 0.4221, 0.6605, 0.6389], ["O", 0.8101, 0.6549, 0.797], ["Nb", 0.6681, 0.131, 0.6106], ["O", 0.7646, 0.1798, 0.738], ["Nb", 0.4364, 0.8113, 0.6573], ["O", 0.9784, 0.5504, 0.7284], ["Nb", 0.4273, 0.0731, 0.8842], ["N", 0.5445, 0.5283, 0.6279], ["O", 0.707, 0.2065, 0.6857], ["Nb", 0.909, 0.553, 0.8045], ["N", 0.8721, 0.3968, 0.7833], ["O", 0.3174, 0.9346, 0.8622], ["O", 0.4443, 0.4422, 0.5847], ["O", 0.7215, 0.4185, 0.7363], ["Nb", 0.0816, 0.2061, 0.7527], ["Nb", 0.799, 0.9452, 0.6125], ["O", 0.4124, 0.2442, 0.6804], ["O", 0.6763, 0.4171, 0.6367], ["Nb", 0.8463, 0.5174, 0.6049], ["Sr", 0.9749, 0.076, 0.831], ["O", 0.3457, 0.3784, 0.9173], ["O", 0.0913, 0.6725, 0.8095], ["N", 0.1927, 0.03, 0.6292], ["N", 0.5739, 0.887, 0.6849], ["O", 0.0422, 0.3515, 0.7421], ["O", 0.947, 0.7696, 0.7439], ["N", 0.9862, 0.4718, 0.5877], ["O", 0.4514, 0.4843, 0.9622], ["N", 0.986, 0.0401, 0.7317], ["Nb", 0.3518, 0.5102, 0.6131], ["Nb", 0.7905, 0.3733, 0.6664], ["O", 0.192, 0.3002, 0.6815], ["O", 0.6556, 0.8971, 0.7328], ["O", 0.2306, 0.0052, 0.7333], ["O", 0.3263, 0.1607, 0.5857], ["Sr", 0.664, 0.4145, 0.8721], ["Nb", 0.8692, 0.3731, 0.7472], ["N", 0.6529, 0.3713, 0.9638], ["O", 0.9756, 0.4971, 0.967], ["N", 0.8303, 0.3023, 0.6307]]}, "structure_after_r2scan": {"lattice_angstrom": [[9.567, 5.524, 0.0], [-9.567, 5.524, 0.0], [0.0, 0.0, 51.086]], "sites_fractional": [["Ga", 0.9986, 0.4984, 0.5502], ["Ga", 0.1671, 0.8333, 0.5492], ["Ga", 0.9968, 0.9969, 0.5478], ["Ga", 0.1639, 0.3302, 0.5491], ["Ga", 0.3331, 0.6615, 0.5503], ["Ga", 0.3329, 0.1662, 0.5483], ["Ga", 0.4936, 0.4939, 0.5492], ["Ga", 0.6671, 0.8323, 0.5491], ["Ga", 0.4995, 0.0024, 0.5493], ["Ga", 0.6668, 0.337, 0.5498], ["Ga", 0.8336, 0.6659, 0.5489], ["Ga", 0.8312, 0.1653, 0.5505], ["N", 0.1678, 0.6655, 0.5379], ["N", 0.3332, 0.0001, 0.5361], ["N", 0.1654, 0.1647, 0.5364], ["N", 0.3296, 0.4962, 0.5362], ["N", 0.4984, 0.8326, 0.538], ["N", 0.4988, 0.3316, 0.5362], ["N", 0.6623, 0.6627, 0.5373], ["N", 0.8317, 1.0, 0.5363], ["N", 0.6668, 0.1686, 0.5371], ["N", 0.8341, 0.4986, 0.5359], ["N", 0.0013, 0.8332, 0.5363], ["N", 0.998, 0.331, 0.537], ["Ga", 0.1666, 0.6661, 0.4992], ["Ga", 0.3335, 0.0002, 0.4983], ["Ga", 0.1668, 0.1669, 0.4984], ["Ga", 0.3328, 0.4994, 0.4984], ["Ga", 0.4995, 0.8332, 0.4991], ["Ga", 0.5004, 0.3333, 0.4984], ["Ga", 0.666, 0.6658, 0.4988], ["Ga", 0.8331, 0.0007, 0.4984], ["Ga", 0.6672, 0.1676, 0.4989], ["Ga", 0.8335, 0.4994, 0.4985], ["Ga", 0.0004, 0.8332, 0.4984], ["Ga", 0.9994, 0.333, 0.4989], ["N", 0.0, 0.5, 0.4859], ["N", 0.1667, 0.8333, 0.4859], ["N", 0.0, 0.0, 0.4859], ["N", 0.1667, 0.3333, 0.4859], ["N", 0.3333, 0.6667, 0.4859], ["N", 0.3333, 0.1667, 0.4859], ["N", 0.5, 0.5, 0.4859], ["N", 0.6667, 0.8333, 0.4859], ["N", 0.5, 0.0, 0.4859], ["N", 0.6667, 0.3333, 0.4859], ["N", 0.8333, 0.6667, 0.4859], ["N", 0.8333, 0.1667, 0.4859], ["Ga", 0.0, 0.5, 0.4475], ["Ga", 0.1667, 0.8333, 0.4475], ["Ga", 0.0, 0.0, 0.4475], ["Ga", 0.1667, 0.3333, 0.4475], ["Ga", 0.3333, 0.6667, 0.4475], ["Ga", 0.3333, 0.1667, 0.4475], ["Ga", 0.5, 0.5, 0.4475], ["Ga", 0.6667, 0.8333, 0.4475], ["Ga", 0.5, 0.0, 0.4475], ["Ga", 0.6667, 0.3333, 0.4475], ["Ga", 0.8333, 0.6667, 0.4475], ["Ga", 0.8333, 0.1667, 0.4475], ["N", 0.1667, 0.6667, 0.435], ["N", 0.3333, 1.0, 0.435], ["N", 0.1667, 0.1667, 0.435], ["N", 0.3333, 0.5, 0.435], ["N", 0.5, 0.8333, 0.435], ["N", 0.5, 0.3333, 0.435], ["N", 0.6667, 0.6667, 0.435], ["N", 0.8333, 1.0, 0.435], ["N", 0.6667, 0.1667, 0.435], ["N", 0.8333, 0.5, 0.435], ["N", 0.0, 0.8333, 0.435], ["N", 1.0, 0.3333, 0.435], ["Ga", 0.1667, 0.6667, 0.3967], ["Ga", 0.3333, 1.0, 0.3967], ["Ga", 0.1667, 0.1667, 0.3967], ["Ga", 0.3333, 0.5, 0.3967], ["Ga", 0.5, 0.8333, 0.3967], ["Ga", 0.5, 0.3333, 0.3967], ["Ga", 0.6667, 0.6667, 0.3967], ["Ga", 0.8333, 1.0, 0.3967], ["Ga", 0.6667, 0.1667, 0.3967], ["Ga", 0.8333, 0.5, 0.3967], ["Ga", 0.0, 0.8333, 0.3967], ["Ga", 1.0, 0.3333, 0.3967], ["N", 0.0, 0.5, 0.3842], ["N", 0.1667, 0.8333, 0.3842], ["N", 0.0, 0.0, 0.3842], ["N", 0.1667, 0.3333, 0.3842], ["N", 0.3333, 0.6667, 0.3842], ["N", 0.3333, 0.1667, 0.3842], ["N", 0.5, 0.5, 0.3842], ["N", 0.6667, 0.8333, 0.3842], ["N", 0.5, 0.0, 0.3842], ["N", 0.6667, 0.3333, 0.3842], ["N", 0.8333, 0.6667, 0.3842], ["N", 0.8333, 0.1667, 0.3842], ["Ga", 0.0, 0.5, 0.3459], ["Ga", 0.1667, 0.8333, 0.3459], ["Ga", 0.0, 0.0, 0.3459], ["Ga", 0.1667, 0.3333, 0.3459], ["Ga", 0.3333, 0.6667, 0.3459], ["Ga", 0.3333, 0.1667, 0.3459], ["Ga", 0.5, 0.5, 0.3459], ["Ga", 0.6667, 0.8333, 0.3459], ["Ga", 0.5, 0.0, 0.3459], ["Ga", 0.6667, 0.3333, 0.3459], ["Ga", 0.8333, 0.6667, 0.3459], ["Ga", 0.8333, 0.1667, 0.3459], ["N", 0.1667, 0.6667, 0.3333], ["N", 0.3333, 1.0, 0.3333], ["N", 0.1667, 0.1667, 0.3333], ["N", 0.3333, 0.5, 0.3333], ["N", 0.5, 0.8333, 0.3333], ["N", 0.5, 0.3333, 0.3333], ["N", 0.6667, 0.6667, 0.3333], ["N", 0.8333, 1.0, 0.3333], ["N", 0.6667, 0.1667, 0.3333], ["N", 0.8333, 0.5, 0.3333], ["N", 0.0, 0.8333, 0.3333], ["N", 1.0, 0.3333, 0.3333], ["H", 0.3333, 1.0, 0.3134], ["H", 0.1667, 0.1667, 0.3134], ["H", 0.3333, 0.5, 0.3134], ["H", 0.5, 0.8333, 0.3134], ["H", 0.6667, 0.6667, 0.3134], ["H", 0.6667, 0.1667, 0.3134], ["H", 0.8333, 0.5, 0.3134], ["H", 0.0, 0.8333, 0.3134], ["H", 1.0, 0.3333, 0.3134], ["Ga", 0.9991, 0.5, 0.0014], ["Ga", 0.1708, 0.8361, 0.9965], ["Ga", 0.0048, 0.002, 0.9999], ["Ga", 0.1654, 0.34, 0.0014], ["Ga", 0.3354, 0.666, 0.0013], ["Ga", 0.3335, 0.173, 0.0022], ["Ga", 0.4954, 0.4991, 0.9989], ["Ga", 0.6669, 0.8341, 0.0057], ["Ga", 0.502, 0.001, 0.9992], ["Ga", 0.6658, 0.3357, 0.0003], ["Ga", 0.8398, 0.6675, 0.9985], ["Ga", 0.8354, 0.1689, 0.9976], ["N", 0.1686, 0.6705, 0.0117], ["N", 0.3353, 0.0029, 0.0117], ["N", 0.1647, 0.1718, 0.0132], ["N", 0.3354, 0.5017, 0.0138], ["N", 0.5014, 0.8353, 0.0136], ["N", 0.5008, 0.3383, 0.0133], ["N", 0.6682, 0.6657, 0.0107], ["N", 0.8359, 0.0009, 0.0117], ["N", 0.6679, 0.1673, 0.0114], ["N", 0.8329, 0.5013, 0.0134], ["N", 0.0046, 0.8342, 0.0117], ["N", 0.9973, 0.3331, 0.0137], ["Ga", 0.1664, 0.6678, 0.0503], ["Ga", 0.3331, 0.9994, 0.0502], ["Ga", 0.1663, 0.1678, 0.0511], ["Ga", 0.3336, 0.4998, 0.0513], ["Ga", 0.4988, 0.8338, 0.0518], ["Ga", 0.5004, 0.3342, 0.0511], ["Ga", 0.6669, 0.6644, 0.0507], ["Ga", 0.8357, 0.0024, 0.0509], ["Ga", 0.6672, 0.1669, 0.0501], ["Ga", 0.8331, 0.5, 0.0509], ["Ga", 0.0013, 0.833, 0.0501], ["Ga", 0.9994, 0.3332, 0.0511], ["N", 0.0, 0.5, 0.0634], ["N", 0.1667, 0.8333, 0.0634], ["N", 0.0, 0.0, 0.0634], ["N", 0.1667, 0.3333, 0.0634], ["N", 0.3333, 0.6667, 0.0634], ["N", 0.3333, 0.1667, 0.0634], ["N", 0.5, 0.5, 0.0634], ["N", 0.6667, 0.8333, 0.0634], ["N", 0.5, 0.0, 0.0634], ["N", 0.6667, 0.3333, 0.0634], ["N", 0.8333, 0.6667, 0.0634], ["N", 0.8333, 0.1667, 0.0634], ["Ga", 0.0, 0.5, 0.1017], ["Ga", 0.1667, 0.8333, 0.1017], ["Ga", 0.0, 0.0, 0.1017], ["Ga", 0.1667, 0.3333, 0.1017], ["Ga", 0.3333, 0.6667, 0.1017], ["Ga", 0.3333, 0.1667, 0.1017], ["Ga", 0.5, 0.5, 0.1017], ["Ga", 0.6667, 0.8333, 0.1017], ["Ga", 0.5, 0.0, 0.1017], ["Ga", 0.6667, 0.3333, 0.1017], ["Ga", 0.8333, 0.6667, 0.1017], ["Ga", 0.8333, 0.1667, 0.1017], ["N", 0.1667, 0.6667, 0.1142], ["N", 0.3333, 1.0, 0.1142], ["N", 0.1667, 0.1667, 0.1142], ["N", 0.3333, 0.5, 0.1142], ["N", 0.5, 0.8333, 0.1142], ["N", 0.5, 0.3333, 0.1142], ["N", 0.6667, 0.6667, 0.1142], ["N", 0.8333, 1.0, 0.1142], ["N", 0.6667, 0.1667, 0.1142], ["N", 0.8333, 0.5, 0.1142], ["N", 0.0, 0.8333, 0.1142], ["N", 1.0, 0.3333, 0.1142], ["Ga", 0.1667, 0.6667, 0.1525], ["Ga", 0.3333, 1.0, 0.1525], ["Ga", 0.1667, 0.1667, 0.1525], ["Ga", 0.3333, 0.5, 0.1525], ["Ga", 0.5, 0.8333, 0.1525], ["Ga", 0.5, 0.3333, 0.1525], ["Ga", 0.6667, 0.6667, 0.1525], ["Ga", 0.8333, 1.0, 0.1525], ["Ga", 0.6667, 0.1667, 0.1525], ["Ga", 0.8333, 0.5, 0.1525], ["Ga", 0.0, 0.8333, 0.1525], ["Ga", 1.0, 0.3333, 0.1525], ["N", 0.0, 0.5, 0.165], ["N", 0.1667, 0.8333, 0.165], ["N", 0.0, 0.0, 0.165], ["N", 0.1667, 0.3333, 0.165], ["N", 0.3333, 0.6667, 0.165], ["N", 0.3333, 0.1667, 0.165], ["N", 0.5, 0.5, 0.165], ["N", 0.6667, 0.8333, 0.165], ["N", 0.5, 0.0, 0.165], ["N", 0.6667, 0.3333, 0.165], ["N", 0.8333, 0.6667, 0.165], ["N", 0.8333, 0.1667, 0.165], ["Ga", 0.0, 0.5, 0.2034], ["Ga", 0.1667, 0.8333, 0.2034], ["Ga", 0.0, 0.0, 0.2034], ["Ga", 0.1667, 0.3333, 0.2034], ["Ga", 0.3333, 0.6667, 0.2034], ["Ga", 0.3333, 0.1667, 0.2034], ["Ga", 0.5, 0.5, 0.2034], ["Ga", 0.6667, 0.8333, 0.2034], ["Ga", 0.5, 0.0, 0.2034], ["Ga", 0.6667, 0.3333, 0.2034], ["Ga", 0.8333, 0.6667, 0.2034], ["Ga", 0.8333, 0.1667, 0.2034], ["N", 0.1667, 0.6667, 0.2159], ["N", 0.3333, 1.0, 0.2159], ["N", 0.1667, 0.1667, 0.2159], ["N", 0.3333, 0.5, 0.2159], ["N", 0.5, 0.8333, 0.2159], ["N", 0.5, 0.3333, 0.2159], ["N", 0.6667, 0.6667, 0.2159], ["N", 0.8333, 1.0, 0.2159], ["N", 0.6667, 0.1667, 0.2159], ["N", 0.8333, 0.5, 0.2159], ["N", 0.0, 0.8333, 0.2159], ["N", 1.0, 0.3333, 0.2159], ["H", 0.3333, 1.0, 0.2359], ["H", 0.1667, 0.1667, 0.2359], ["H", 0.3333, 0.5, 0.2359], ["H", 0.5, 0.8333, 0.2359], ["H", 0.6667, 0.6667, 0.2359], ["H", 0.6667, 0.1667, 0.2359], ["H", 0.8333, 0.5, 0.2359], ["H", 0.0, 0.8333, 0.2359], ["H", 1.0, 0.3333, 0.2359], ["N", 0.8528, 0.6551, 0.5843], ["O", 0.4779, 0.0511, 0.7134], ["O", 0.1667, 0.4492, 0.6271], ["O", 0.4099, 0.6277, 0.7147], ["O", 0.0469, 0.0045, 0.965], ["O", 0.1528, 0.0263, 0.6839], ["Nb", 0.7602, 0.7428, 0.8271], ["O", 0.9845, 0.4908, 0.6721], ["O", 0.5005, 0.0323, 0.5852], ["O", 0.8427, 0.5441, 0.8375], ["O", 0.3253, 0.1966, 0.9665], ["O", 0.9616, 0.7652, 0.6954], ["Nb", 0.3527, 0.8308, 0.9429], ["O", 0.7954, 0.8186, 0.6339], ["O", 0.9863, 0.1374, 0.6257], ["Nb", 0.2517, 0.2037, 0.6659], ["Sr", 0.111, 0.7984, 0.6593], ["O", 0.2854, 0.7343, 0.6762], ["Nb", 0.3068, 0.5033, 0.9396], ["Nb", 0.9907, 0.3391, 0.6098], ["O", 0.9966, 0.0037, 0.5843], ["O", 0.003, 0.1303, 0.7837], ["O", 0.36, 0.6728, 0.9658], ["Nb", 0.1995, 0.0343, 0.9454], ["O", 0.8746, 0.3915, 0.9216], ["Nb", 0.3217, 0.0004, 0.6081], ["O", 0.1471, 0.3092, 0.5855], ["Sr", 0.8014, 0.8755, 0.7629], ["Nb", 0.5181, 0.3528, 0.6105], ["N", 0.1453, 0.063, 0.912], ["N", 0.2082, 0.8606, 0.9584], ["O", 0.5714, 0.1759, 0.8734], ["N", 0.6632, 0.4709, 0.9188], ["Nb", 0.5859, 0.7472, 0.7079], ["O", 0.8959, 0.636, 0.6374], ["Nb", 0.2069, 0.2391, 0.8949], ["O", 0.6255, 0.6232, 0.8494], ["O", 0.3847, 0.9291, 0.9126], ["Nb", 0.0702, 0.9426, 0.7193], ["N", 0.8173, 0.1586, 0.5881], ["O", 0.4958, 0.1717, 0.6245], ["N", 0.6552, 0.9893, 0.6286], ["Nb", 0.1375, 0.1388, 0.6069], ["O", 0.6304, 0.6779, 0.6756], ["Nb", 0.9781, 0.3356, 0.944], ["O", 0.3646, 0.2455, 0.8775], ["Sr", 0.0843, 0.763, 0.8489], ["O", 0.7498, 0.5205, 0.6829], ["Sr", 0.165, 0.4992, 0.7012], ["O", 0.4992, 0.9582, 0.9641], ["Nb", 0.6361, 0.0564, 0.7092], ["O", 0.3469, 0.6247, 0.5855], ["N", 0.8672, 0.1794, 0.9617], ["O", 0.2048, 0.8635, 0.5846], ["Sr", 0.4402, 0.2486, 0.7275], ["O", 0.8568, 0.6554, 0.963], ["O", 0.3056, 0.3055, 0.6271], ["Nb", 0.8398, 0.6237, 0.72], ["O", 0.0953, 0.2174, 0.8683], ["O", 0.4192, 0.1723, 0.925], ["Nb", 0.5042, 0.3542, 0.9391], ["O", 0.3058, 0.6452, 0.9207], ["O", 0.6928, 0.6774, 0.7266], ["O", 0.6929, 0.8477, 0.5847], ["N", 0.6583, 0.3595, 0.5869], ["O", 0.9342, 0.8587, 0.8426], ["Nb", 0.7073, 0.6229, 0.6492], ["Nb", 0.8024, 0.4887, 0.9434], ["O", 0.1321, 0.3494, 0.9197], ["O", 0.7373, 0.8831, 0.8137], ["O", 0.3516, 0.8974, 0.6345], ["O", 0.1647, 0.3972, 0.9668], ["O", 0.2618, 0.295, 0.748], ["O", 0.4229, 0.6675, 0.6373], ["O", 0.7823, 0.6656, 0.7943], ["Nb", 0.6658, 0.1426, 0.6106], ["O", 0.7377, 0.1827, 0.7396], ["Nb", 0.4401, 0.8186, 0.6562], ["O", 0.9663, 0.5483, 0.7262], ["Nb", 0.4017, 0.0867, 0.8866], ["N", 0.5492, 0.5367, 0.6262], ["O", 0.7343, 0.2305, 0.6862], ["Nb", 0.8897, 0.5702, 0.8014], ["N", 0.8599, 0.4105, 0.7826], ["O", 0.2877, 0.9605, 0.8635], ["O", 0.444, 0.4431, 0.5841], ["O", 0.7125, 0.4299, 0.7357], ["Nb", 0.0752, 0.2129, 0.751], ["Nb", 0.7955, 0.9554, 0.6124], ["O", 0.4199, 0.2754, 0.6803], ["O", 0.6781, 0.423, 0.637], ["Nb", 0.8456, 0.523, 0.6048], ["Sr", 0.958, 0.0888, 0.8284], ["O", 0.3764, 0.4085, 0.9172], ["O", 0.0714, 0.6937, 0.8051], ["N", 0.1888, 0.0315, 0.629], ["N", 0.5842, 0.9005, 0.683], ["O", 0.022, 0.3479, 0.7402], ["O", 0.946, 0.7763, 0.744], ["N", 0.9852, 0.4766, 0.5874], ["O", 0.4623, 0.488, 0.9625], ["N", 0.9853, 0.0491, 0.7292], ["Nb", 0.3546, 0.5162, 0.6123], ["Nb", 0.8038, 0.393, 0.6657], ["O", 0.1803, 0.3013, 0.6799], ["O", 0.6471, 0.9074, 0.7314], ["O", 0.2298, 0.0114, 0.7364], ["O", 0.322, 0.1615, 0.5853], ["Sr", 0.6334, 0.4266, 0.8664], ["Nb", 0.8525, 0.3743, 0.7465], ["N", 0.6481, 0.3568, 0.9641], ["O", 0.9743, 0.4831, 0.9657], ["N", 0.8311, 0.3099, 0.6303]]}, "definitions": "The barrier for holes is the channel's valence edge less the insulator's, and that for electrons is the insulator's conduction edge less the channel's. By our own rule, the glass's valence edge passes over one filled level for every 20 anions, which in oxides usually puts it 0.2 to 0.7 eV under the highest, and with nitrogen can put it further. Its conduction edge passes over up to as many empty levels that are spread over fewer than ten atoms.", "run_times": ["r²SCAN and HSE06 on the channel's crystal (4 atoms): 11 s on 16 vCPUs (Intel Xeon).", "melt, quench and vibrations of the glass with PET-MAD, 6 runs (105 atoms): 2,121 to 2,283 s each on 4 vCPUs (AMD EPYC).", "r²SCAN relaxation of the glass in the DFT code, 6 runs (105 atoms): 254 to 890 s each on 16 vCPUs (AMD EPYC).", "levels of the glass in the DFT code, once with HSE06 and twice with dielectric-dependent PBE0, 6 runs (105 atoms): 265 to 1,353 s each on 16 vCPUs (AMD EPYC, Intel Xeon).", "melt and quench of the insulator on the channel with PET-MAD, 10 runs (281 atoms): 829 to 3,522 s each on 16 vCPUs (AMD EPYC, Intel Xeon).", "r²SCAN relaxation of the stack in the DFT code, 10 runs (371 atoms): 486 to 1,485 s each on 16 vCPUs (AMD EPYC, Intel Xeon)."]}